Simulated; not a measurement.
{"formula": "MgRhGe", "space_group": "P4/nmm", "property": "relaxed structure and formation energy", "method": {"name": "r²SCAN", "program": "dft", "known_error": "On alloys and other crystals with few anions or none in our tests, it missed measured formation enthalpies by 0.05 eV per atom and volumes by 1.5% on average. Its competing phases and elements may have used any of our builds. Put on one zero, their energies agreed within 0.13 meV per atom in nine of ten, but about one magnetic run in fifty ended in another state."}, "notes": ["A learned potential took the relaxation's first steps, and DFT finished it. No distortion of lower symmetry was looked for, except any that an order of spins or orbitals brings, so the crystal may be unstable against one.", "The hull is built from a list of measured and predicted phases of these elements, in the same method. Most of those were relaxed by a learned potential and then loosely by DFT, which in a few left the potential's cell as it was.", "In our tests the cohesive energies of 22 transition metals missed by 0.4 eV per atom on average, and a compound carries its elements' errors in proportion.", "The states at the Fermi level are averaged over about 0.1 eV.", "The formation energy is relative to hcp Mg, fcc Rh and diamond Ge."], "structure": {"origin_choice": 2, "cell": {"a": 4.057, "c": 6.173}, "sites": [["Mg", "2c", 0.25, 0.25, 0.3144], ["Rh", "2a", 0.75, 0.25, 0], ["Ge", "2c", 0.25, 0.25, 0.7608]], "relaxed_in": "r²SCAN", "before_relaxation": {"source": "a calculated one from the Open Quantum Materials Database", "space_group": "P4/nmm", "origin_choice": 2, "cell": {"a": 4.093, "c": 6.204}, "sites": [["Mg", "2c", 0.25, 0.25, 0.3141], ["Rh", "2a", 0.75, 0.25, 0], ["Ge", "2c", 0.25, 0.25, 0.7583]]}}, "values": {"formation_energy_eV_per_atom": -0.573, "energy_above_hull_meV_per_atom": 32, "cohesive_energy_eV_per_atom": 4.25, "band_gap_eV": 0.0, "states_at_fermi_level_per_eV_per_atom": 0.4, "unenhanced_sommerfeld_coefficient_mJ_per_K2_per_mol_of_atoms": 0.94, "density_g_per_cm3": 6.53, "volume_Å3_per_atom": 16.94, "magnetic_order": "none", "dimensions_of_bonding": 3, "is_polar": false, "nearest_neighbours_Å": {"Rh–Ge": 2.51, "Mg–Ge": 2.76}, "neighbours": {"Mg": "5 Ge (1 at 2.76 and 4 at 2.91 Å) and 4 Rh at 2.81 Å [1 more Ge at 3.42 Å]", "Rh": "4 Ge at 2.51 Å, 4 Mg at 2.81 Å and 4 Rh at 2.87 Å", "Ge": "4 Rh at 2.51 Å and 5 Mg (1 at 2.76 and 4 at 2.91 Å) [1 more Mg at 3.42 Å]"}, "shortest_distances_of_other_pairs_Å": {"Mg–Mg": 3.67}, "lowest_mixture_of_other_formulas": [{"formula": "Mg3Rh2Ge2", "space_group": "Pbcm", "share_of_atoms": 0.778, "formation_energy_eV_per_atom": -0.564, "structure_is_by_analogy": true}, {"formula": "RhGe", "space_group": "Pnma", "share_of_atoms": 0.222, "formation_energy_eV_per_atom": -0.558, "structure_is_from": "the Materials Project"}], "energy_above_that_mixture_meV_per_atom": -10}, "notes_on_the_results": {"notes": ["The crystal lies 32 meV per atom above another structure of this formula, one from Alexandria in space group Pnma. That structure has a formation energy of −0.605 eV per atom and 16.2 Å³ per atom, and is listed with 12 atoms in its primitive cell. On its own mesh of k-points, that structure's gap is zero in r²SCAN.", "The relaxed crystal is itself among the listed phases, one built by analogy with a form of MgCoGe.", "No lower state came from starting with parallel or opposed spins."]}, "run_times": {"relaxation_and_ground_state": ["The learned potential PET-MAD, first guess at the structure, which DFT may not use (6 atoms): 8 s on 4 vCPUs (AMD EPYC).", "r²SCAN single point, 10 runs: from 6 s (6 atoms, 288 k-points, light settings) to 22 s (12 atoms, 144 k-points, spin-polarised, light settings) on 4 vCPUs (Intel Xeon), summing to 2.4 min.", "r²SCAN single point (12 atoms, 144 k-points, spin-polarised, light settings): 5 s on 16 vCPUs (Intel Xeon).", "r²SCAN relaxation (6 atoms, 384 k-points, 5 steps): 12 s on 4 vCPUs (Intel Xeon).", "r²SCAN relaxation (6 atoms, 864 k-points, 5 steps): 9 s on 16 vCPUs (Intel Xeon).", "r²SCAN single point with band energies (6 atoms, 490 k-points, bands at 209 k-points): 17 s on 4 vCPUs (Intel Xeon).", "Together these used 16 vCPU-minutes."]}}